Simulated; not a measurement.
{"formula": "MgTaPd14", "space_group": "P4/mmm", "property": "orbital make-up of the electronic states", "method": {"name": "r²SCAN, with Löwdin's projections of the states", "program": "our DFT code", "known_error": "In our tests on 61 crystals, our DFT code and VASP agreed within 0.05 eV on a centre and 1 point on a share nine times in ten, but another choice of orbitals often changes a share by 10 to 60% of itself, and typically moves a centre by 0.1 eV, or by 0.3 for an early metal's d and 0.7 for a metal's p."}, "notes": ["Our DFT code projects the states on free atoms' orbitals, made orthogonal by Löwdin's method, and our own script averages over energy, so counts and shares are approximate.", "A shell's centre is the mean energy of the middle 80% of its filled states, over all its element's atoms, and its marks are the means around their 10% and 90% points. Its count includes its share of the bonds, so a formally empty shell has one too.", "Energies are from the Fermi level, and states are counted down to −12 eV, or −17 for Ta 5d. A shell may have gaps between its marks, so its centre is a mean and needn't be a level. Weight in a distant band can pull a mark far out, and the centre too.", "Densities of states are of both spins, and are converged to about 5%, except beside narrow peaks and in dips. Those at the Fermi level are averaged over about 0.1 eV, so beside a steep edge they take in its tail.", "The rest of the states lies in shells that aren't named, such as most elements' outer s, or in no orbital, as between the atoms. Most metals' empty p shells aren't projected on, so their neighbours' counts and shares take in part of that weight.", "These states are calculated without spin–orbit coupling, which would split Ta 5d."], "structure": {"cell": {"a": 5.565, "c": 7.783}, "sites": [["Mg", "1a", 0, 0, 0], ["Ta", "1c", 0.5, 0.5, 0], ["Pd", "1b", 0, 0, 0.5], ["Pd", "1d", 0.5, 0.5, 0.5], ["Pd", "2e", 0, 0.5, 0.5], ["Pd", "2f", 0, 0.5, 0], ["Pd", "8r", 0.2529, 0.2529, 0.2451]], "relaxed_in": "r²SCAN", "starting_structure": "a calculated one from the Alexandria database"}, "values": {"filled_shells": {"Ta 5d": {"electrons_per_atom": 3.5, "centre_eV": -3.5, "lower_mark_eV": -5.2, "upper_mark_eV": -1.1}, "Pd 4d": {"electrons_per_atom": 9.3, "centre_eV": -2.69, "lower_mark_eV": -4.7, "upper_mark_eV": -0.7}}, "states_at_the_fermi_level_per_eV_per_atom": 0.82, "mean_states_per_eV_per_atom_in_ranges_from_the_fermi_level": {"−1.5 to 0 eV": 1.46, "−0.3 to 0 eV": 1.13, "0 to 0.3 eV": 0.7, "0 to 1.5 eV": 0.4}, "shares_at_the_fermi_level_percent": {"Pd 4d": 83, "Ta 5d": 3, "the rest": 14}, "states_at_the_fermi_level_per_eV_per_atom_of_its_element": {"Ta 5d": 0.42, "Pd 4d": 0.78}}, "ground_state": {"method": "r²SCAN", "program": "our DFT code", "energy_above_hull_meV_per_atom": 29, "magnetic_order": "none"}, "notes_on_the_results": {"notes": ["Within 1.5 eV of the Fermi level the density of states, per eV and atom and averaged over about 0.1 eV, is highest (1.90) at the lower end of that range. Within 1.5 eV of the Fermi level it is lowest (0.23) at +1.00 eV."]}, "run_times": {"this_property": ["Our DFT code, r²SCAN single point with density of states (16 atoms, 245 k-points, 1,296-point k-mesh for the density of states): 74 s on 16 vCPUs (Intel Xeon)."]}}